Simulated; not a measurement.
{"formula": "MgMnTi2O6", "space_group": "R3", "property": "electronic permittivity and Born charges", "method": {"name": "HSE06 perturbation theory, with the ions held, on the structure from r²SCAN+U (U = 1.7 eV on Mn and 1.4 eV on Ti), in its magnetic order and averaged over that order's domains", "program": "dft", "known_error": "In our tests of HSE06 on 15 magnetic insulators, beside four in which it gave no value or didn't finish, the electronic permittivity was typically 6% from the measured one, and no crystal's mean error was much over 10%, except in two compounds of Eu, whose values were 20 and 51% too high."}, "notes": ["The indices and the reflectance, at normal incidence, hold well below the gap and above the vibrations, and the polarisability is by Clausius and Mossotti's relation. A single permittivity is a mean over directions, and the single index and the reflectance follow from the mean electronic permittivity. The principal indices are listed lowest first, and the birefringence is their spread.", "Tensors have x along a and y in the plane of a and b, and a Born tensor is that of the atom at its site's listed position, with a row for each direction of the field. An element's sites are numbered in the structure's order.", "The structure's stability wasn't tested in HSE06.", "The remaining notes are on the crystal's structure and ground state.", "In our tests on oxides of divalent Mn or Ni, the gap in r²SCAN with a U was mostly too narrow, by up to 1.8 eV.", "r²SCAN+U can choose the wrong magnetic order, or give one to a crystal that really has none."], "structure": {"cell": {"a": 5.108, "c": 14.042}, "sites": [["Mg", "3a", 0, 0, 0], ["Mn", "3a", 0, 0, 0.2847], ["Ti", "3a", 0, 0, 0.4978], ["Ti", "3a", 0, 0, 0.7901], ["O", "9b", 0.0157, 0.6499, 0.067], ["O", "9b", 0.0511, 0.3511, 0.5579]], "relaxed_in": "r²SCAN+U (U = 1.7 eV on Mn and 1.4 eV on Ti)", "starting_structure": "a calculated one from the Materials Project"}, "values": {"electronic_permittivity": 4.62, "refractive_index": 2.15, "principal_refractive_indices": [2.011, 2.216, 2.216], "birefringence": 0.206, "reflectance_below_the_gap": 0.133, "electronic_polarisability_Å3_per_formula_unit": 13.8, "electronic_permittivity_tensor": [[4.91, 0, 0], [0, 4.91, 0], [0, 0, 4.04]], "born_charges_e": [{"site": "Mg", "mean": 2.43, "tensor": [[2.31, -0.03, 0], [0.03, 2.31, 0], [0, 0, 2.65]]}, {"site": "Mn", "mean": 2.58, "tensor": [[2.48, -0.05, 0], [0.05, 2.48, 0], [0, 0, 2.78]]}, {"site": "Ti1", "mean": 4.86, "tensor": [[5.62, -0.3, 0], [0.3, 5.62, 0], [0, 0, 3.35]]}, {"site": "Ti2", "mean": 4.85, "tensor": [[5.63, 0.25, 0], [-0.25, 5.63, 0], [0, 0, 3.29]]}, {"site": "O1", "mean": -2.45, "tensor": [[-2.88, -0.95, 0.09], [-0.91, -2.42, 0.56], [0.02, 0.56, -2.06]]}, {"site": "O2", "mean": -2.45, "tensor": [[-1.93, 0.39, 0.63], [0.25, -3.47, -0.26], [0.59, -0.21, -1.96]]}]}, "ground_state": {"method": "r²SCAN+U", "program": "dft", "energy_above_hull_meV_per_atom": 3, "magnetic_order": "antiferromagnetic"}, "run_times": {"this_property": ["HSE06 single point (20 atoms, 24 k-points, spin-polarised): 24 s on 16 vCPUs (AMD EPYC).", "HSE06 DFPT permittivity and Born charges with their ground state (20 atoms, 24 k-points, spin-polarised): 8.6 min on 32 vCPUs (AMD EPYC).", "Together these used 4.7 vCPU-hours."]}}